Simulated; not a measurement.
{"formula": "Li2MgVF6", "space_group": "R3", "property": "effective masses", "method": {"name": "r²SCAN+U without spin–orbit coupling or phonons, as the bare bands' conductivity masses, averaged over each edge's carriers at 300 K", "program": "The DFT code and BoltzTraP2 26.3.1"}, "notes": ["A carrier's mass is the harmonic mean over directions.", "The distance to the next band is the least at one k-point, among the states within 0.1 eV of the edge.", "A density-of-states mass is that of one band with both spins which would hold as many carriers.", "The moments are held in their order, which a real crystal may have lost at 300 K. Another order, even of nearly the same energy, can halve or double a heavy mass.", "Values are capped at 50 mₑ. A heavier mass is only rough, and the interpolation's noise can make it far too light.", "These masses can depend strongly on the U, and with the same U two codes differed by a quarter in one of our tests. Real carriers in such a crystal may hop as small polarons, which are left out.", "Coordinates of k are in the reciprocal axes of the conventional cell.", "The remaining notes are on the crystal's structure and ground state.", "In our tests on five chlorides and bromides, the gap in r²SCAN with a U was up to 1.5 eV too narrow. We have tested no fluoride, whose gap may be several eV too narrow.", "r²SCAN+U can choose the wrong magnetic order, or give one to a crystal that really has none."], "caution": "Some of these results are doubtful; see the notes after them.", "structure": {"cell": {"a": 5.085, "c": 13.894}, "sites": [["Li", "3a", 0, 0, 0], ["Li", "3a", 0, 0, 0.4975], ["Mg", "3a", 0, 0, 0.2062], ["V", "3a", 0, 0, 0.7052], ["F", "9b", 0.0048, 0.6995, 0.1142], ["F", "9b", 0.0183, 0.3431, 0.2776]], "relaxed_in": "r²SCAN+U (U = 1 eV on V)", "starting_structure": "a calculated one from the Alexandria database"}, "values": {"electron_mass_mₑ": 0.62, "electron_masses_by_direction_mₑ": {"in the ab plane": 0.62, "along c": 0.61}, "electron_density_of_states_mass_mₑ": 0.38, "effective_density_of_conduction_states_at_300_K_per_cm3": 6e+18, "conduction_bottom_at": "Γ", "distance_to_the_next_conduction_band_of_its_spin_eV": 0.87, "distance_to_the_conduction_bottom_of_the_other_spin_eV": 0.37, "hole_mass_mₑ": "over 50", "hole_masses_by_direction_mₑ": {"in the ab plane": "over 50", "along c": "over 50"}, "hole_density_of_states_mass_mₑ": 41, "effective_density_of_valence_states_at_300_K_per_cm3": 6.6e+21, "valence_top_at": "near k = (0, 0, 1.07)", "distance_to_the_next_valence_band_of_its_spin_eV": 0.0, "distance_to_the_valence_top_of_the_other_spin_eV": "over 3"}, "ground_state": {"method": "r²SCAN+U", "program": "dft", "energy_above_hull_meV_per_atom": 20, "magnetic_order": "ferromagnetic", "kind_of_order_is_decided_in_this_method": false}, "notes_on_the_results": {"notes": ["Holes, whose edge lies at a point near k = (0, 0, 1.07): 54 mₑ in the ab plane and 390 along c, with a harmonic mean of 76. Their density-of-states mass, that of one band with both spins which would hold as many carriers as all their valleys do, is 41.0 mₑ. At the edge's own wavevector, the next band of its spin lies 0.01 eV lower. Among the states within 0.1 eV of the edge, that vertical distance falls to zero. The other spin's edge lies about 5.13 eV lower.", "The remaining notes are on the crystal's structure and ground state.", "The magnetic order is undecided, since the lowest states are too close to rank with confidence.", "The gap depends on the order: in r²SCAN+U and on the same k-points, another state, with opposed spins and no net moment, has a gap that is 0.18 eV wider."], "on_the_method": {"known_error": "We have no test on magnets or on bands as narrow as its holes', whose masses depend strongly on the functional and the U, and whose real carriers often hop as small polarons."}}, "run_times": {"this_property": ["r²SCAN+U single point with band energies, 6 runs (10 atoms, 8×8×8 k-mesh, spin-polarised): from 14 s (bands at 94 k-points) to 34 s (bands at 320 k-points) on 16 vCPUs (Intel Xeon), summing to 2.3 min.", "BoltzTraP2, band interpolation and Boltzmann transport (10 atoms, 5 bands, 210 irreducible k-points): 5 s on 4 vCPUs (AMD EPYC).", "Together these used 37 vCPU-minutes."]}}